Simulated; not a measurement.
{"formula": "Mn(H2PO4)2·2H2O", "space_group": "P2_1/c", "property": "electronic permittivity and Born charges", "method": {"name": "HSE06 perturbation theory, with the ions held, on the structure from r²SCAN+U+rVV10 (U = 1.7 eV on Mn), in its magnetic order", "program": "dft", "known_error": "In our tests of HSE06 on 15 magnetic insulators, beside four in which it gave no value or didn't finish, the electronic permittivity was typically 6% from the measured one, and no crystal's mean error was much over 10%, except in two compounds of Eu, whose values were 20 and 51% too high, but no tested crystal was molecular or hydrogen-bonded or was made of layers or chains."}, "notes": ["The indices and the reflectance, at normal incidence, hold well below the gap and above the vibrations, and the polarisability is by Clausius and Mossotti's relation. A single permittivity is a mean over directions, and the single index and the reflectance follow from the mean electronic permittivity. The principal indices are listed lowest first, and the birefringence is their spread.", "Tensors have x along a and y in the plane of a and b, and a Born tensor is that of the atom at its site's listed position, with a row for each direction of the field. An element's sites are numbered in the structure's order.", "The structure's stability wasn't tested in HSE06.", "The remaining notes are on the crystal's structure and ground state.", "In our tests on oxides of divalent Mn or Ni, the gap in r²SCAN with a U was mostly too narrow, by up to 1.8 eV.", "r²SCAN+U+rVV10 can choose the wrong magnetic order, or give one to a crystal that really has none."], "structure": {"cell": {"a": 5.261, "b": 10.183, "c": 8.67, "beta": 124.43}, "sites": [["Mn", "2a", 0, 0, 0], ["H", "4e", 0.1205, 0.2235, 0.5096], ["H", "4e", 0.4485, 0.609, 0.0945], ["H", "4e", 0.3962, 0.0458, 0.7194], ["H", "4e", 0.3849, 0.5772, 0.3223], ["P", "4e", 0.0959, 0.7157, 0.8383], ["O", "4e", 0.0232, 0.169, 0.8571], ["O", "4e", 0.1394, 0.17, 0.614], ["O", "4e", 0.1371, 0.6368, 0.3637], ["O", "4e", 0.4076, 0.6424, 0.9741], ["O", "4e", 0.4917, 0.0363, 0.2198]], "relaxed_in": "r²SCAN+U+rVV10 (U = 1.7 eV on Mn)", "starting_structure": "a measured one from the Crystallography Open Database"}, "values": {"electronic_permittivity": 2.41, "refractive_index": 1.55, "principal_refractive_indices": [1.514, 1.56, 1.583], "birefringence": 0.069, "reflectance_below_the_gap": 0.047, "electronic_polarisability_Å3_per_formula_unit": 14.6, "electronic_permittivity_tensor": [[2.36, 0, -0.1], [0, 2.43, 0], [-0.1, 0, 2.44]], "born_charges_e": [{"site": "Mn", "mean": 2.44, "tensor": [[2.29, -0.02, 0.01], [-0.11, 2.7, 0.08], [-0.12, -0.15, 2.33]]}, {"site": "H1", "mean": 0.81, "tensor": [[0.57, 0.34, -0.43], [0.21, 0.69, -0.44], [-0.34, -0.67, 1.16]]}, {"site": "H2", "mean": 0.76, "tensor": [[0.44, 0.13, -0.18], [0.21, 0.61, -0.49], [-0.35, -0.45, 1.24]]}, {"site": "H3", "mean": 0.66, "tensor": [[0.51, -0.35, 0.18], [-0.26, 0.95, -0.32], [0.12, -0.3, 0.51]]}, {"site": "H4", "mean": 0.7, "tensor": [[1.12, -0.45, -0.24], [-0.53, 0.58, 0.14], [-0.2, 0.12, 0.39]]}, {"site": "P", "mean": 3.37, "tensor": [[3.12, -0.15, -0.29], [-0.15, 3.38, 0.12], [-0.08, 0.08, 3.61]]}, {"site": "O1", "mean": -1.68, "tensor": [[-1.09, -0.13, 0.56], [-0.16, -1.57, 0.3], [0.43, 0.24, -2.37]]}, {"site": "O2", "mean": -1.51, "tensor": [[-1.86, 0.21, 0.4], [0.2, -1.26, 0.33], [0.42, 0.37, -1.4]]}, {"site": "O3", "mean": -1.65, "tensor": [[-1.5, 0.04, 0.22], [0.06, -2.29, 0.27], [0.24, 0.26, -1.15]]}, {"site": "O4", "mean": -1.38, "tensor": [[-1.14, 0.21, -0.19], [0.19, -1.19, 0.55], [-0.22, 0.53, -1.8]]}, {"site": "O5", "mean": -1.3, "tensor": [[-1.31, -0.06, -0.04], [-0.14, -1.24, -0.02], [0.04, -0.04, -1.36]]}]}, "ground_state": {"method": "r²SCAN+U+rVV10", "program": "dft", "energy_above_hull_meV_per_atom": 0, "magnetic_order": "antiferromagnetic"}, "notes_on_the_results": {"notes": ["Light that passes straight through the layers has indices of 1.560 and 1.583, which differ by 0.023."]}, "run_times": {"this_property": ["HSE06 single point (42 atoms, 8 k-points, spin-polarised): 32 s on 16 vCPUs (AMD EPYC).", "HSE06 DFPT permittivity and Born charges with their ground state (42 atoms, 8 k-points, further k-points of its own for the field's response, spin-polarised): 6.2 min on 32 vCPUs (AMD EPYC).", "Together these used 3.5 vCPU-hours."]}}